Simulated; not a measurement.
{"material": "amorphous Ni₆₆W₃₄", "family": "amorphous metals", "design": {"base": "Ni", "second": "W", "second_percent": 34, "third": null, "third_percent": 0, "fourth": null, "fourth_percent": 0}, "nominal_atomic_percent": {"Ni": 66.0, "W": 34.0}, "method": "One cell of this glass, which learned potentials quenched from the melt and DFT then relaxed. One cell's values scatter about the glass's. So fast a quench leaves more disorder than a real glass has, and the composition may really crystallise or unmix. VASP then calculated the cells in r²SCAN at one k-point, without spin. A cell counts as relaxed if no force is over 0.15 eV/Å. For the moduli, our DFT code relaxed the atoms of this cell further, to a tolerance of 0.01 eV/Å, in r²SCAN at one k-point, at VASP's volume and with spin treated as in VASP. No atom moved by more than 0.07 Å. Our DFT code then relaxed the atoms again under each of six strains, at ±1%. A cell gives no moduli if an atom then moves by over 0.15 Å. One k-point is coarse for a metal, so a finer mesh could move the moduli either way. The moduli are Voigt's averages, an upper bound. Neighbours are counted within the mean of their solid-angle shells, and their means are over the atoms. The mean bond length averages each kind of bond's median. The formation energy is from the elements' crystals and molecules, whose runs had their own cutoff and k-meshes, with no correction.", "check_against_measurements": {"summary": "Against measurements on amorphous metals, this method's mean error, and its root-mean-square error in a change, were: density 3% high and 9% (31 cases); Young's modulus 9% low and 17% (58 cases, and 2 with no value). Over amorphous materials of all sorts, they were 1% high and 2% for 50 bond lengths, and 1% high and 13% for 53 coordination numbers. No formation energy or thermal conductivity was compared. Magnetisations were compared almost only for alloys rich in Fe, Co and Ni. The spins start parallel, so a dilute alloy can keep a moment here and really be no ferromagnet, as Co₄₅Y₅₅ did, with 0.12 T. Moduli for which DFT relaxed the atoms under strain, as here, weren't compared with measurements. In those that were, a learned potential proposed how the atoms shift, which relaxes them less fully, and so gives stiffer values. So this record's method is probably further below measured moduli, on average, than that comparison shows.", "properties": {"density": {"bar": "missed, with an error in a change of 9%, against a bar of 5.5% and 80% for predicting no change", "least_change_taken_as_resolved": "10%"}, "Young's modulus": {"bar": "unchecked", "least_change_taken_as_resolved": "22%"}}}, "atoms_in_the_cell": {"Ni": 66, "W": 34}, "density_g_per_cm3": 13.552, "youngs_modulus_gpa": 142.985, "mean_coordination": 12.22, "mean_bond_length_angstrom": 2.595, "formation_energy_ev_per_atom": 0.148, "bulk_modulus_gpa": 252.987, "shear_modulus_gpa": 50.855, "failures": [], "structure_from_the_learned_potential": {"cubic_cell_side_angstrom": 10.735, "positions_angstrom": {"Ni": [[10.548, 1.088, 0.186], [5.13, 8.232, 7.074], [2.712, 5.935, 3.775], [9.063, 4.175, 2.355], [4.54, 10.568, 3.155], [0.432, 0.808, 8.217], [2.092, 6.136, 1.365], [2.246, 4.386, 8.546], [5.768, 9.067, 2.034], [6.645, 10.363, 7.771], [6.326, 0.977, 9.938], [1.396, 2.764, 7.14], [3.1, 6.179, 9.97], [6.509, 6.593, 5.638], [8.143, 3.346, 7.086], [0.198, 3.394, 0.837], [9.837, 4.15, 4.78], [3.668, 7.746, 2.529], [3.787, 6.089, 7.737], [8.364, 10.639, 0.106], [8.115, 8.683, 1.511], [2.531, 3.966, 0.203], [4.423, 5.763, 5.502], [10.578, 4.742, 7.237], [2.994, 1.195, 7.876], [5.556, 1.745, 4.173], [10.333, 9.817, 9.599], [2.257, 3.634, 2.464], [3.573, 1.987, 5.691], [7.191, 7.648, 3.521], [0.956, 9.077, 7.742], [1.507, 2.325, 9.603], [5.382, 7.154, 9.329], [7.433, 7.315, 7.811], [9.35, 6.457, 3.771], [5.386, 5.997, 3.324], [8.922, 4.79, 0.096], [7.861, 7.187, 10.312], [2.352, 9.842, 1.731], [4.572, 4.344, 9.451], [9.802, 7.756, 6.461], [4.273, 2.321, 1.875], [8.564, 5.258, 8.606], [0.638, 10.456, 3.302], [2.723, 9.479, 4.209], [6.545, 5.26, 10.396], [7.49, 1.148, 5.969], [2.063, 1.539, 1.061], [4.366, 0.121, 0.671], [1.412, 3.011, 4.733], [4.131, 3.815, 7.068], [1.281, 6.628, 7.811], [7.575, 5.035, 4.001], [8.237, 9.189, 8.932], [0.662, 8.964, 5.285], [5.912, 3.123, 0.362], [9.469, 0.346, 4.615], [6.181, 3.634, 2.66], [10.557, 9.39, 1.239], [7.702, 6.034, 1.817], [3.077, 8.194, 8.535], [5.768, 7.014, 1.055], [7.307, 3.252, 9.268], [0.52, 6.383, 5.183], [9.089, 0.319, 2.268], [3.05, 9.789, 6.684]], "W": [[7.434, 8.908, 5.907], [9.586, 10.147, 6.91], [1.321, 0.574, 5.72], [7.101, 10.284, 3.809], [4.462, 10.178, 8.789], [6.479, 1.038, 1.789], [9.851, 7.372, 8.87], [6.344, 9.236, 10.423], [2.69, 7.544, 5.932], [8.624, 5.758, 6.174], [2.662, 1.24, 3.445], [0.567, 5.383, 10.021], [4.418, 5.04, 1.262], [8.534, 1.085, 8.65], [6.312, 3.72, 5.522], [10.009, 3.154, 9.084], [5.696, 2.028, 7.632], [9.978, 6.86, 1.202], [3.951, 2.098, 9.995], [2.128, 4.858, 6.094], [3.819, 8.401, 0.222], [1.119, 7.874, 2.974], [8.439, 2.396, 0.667], [8.13, 2.346, 3.74], [2.015, 10.525, 9.957], [9.447, 8.821, 3.603], [4.045, 3.801, 4.061], [4.972, 8.322, 4.526], [1.28, 7.968, 10.316], [10.69, 2.103, 2.977], [9.993, 2.141, 6.202], [0.478, 5.092, 2.95], [6.16, 5.164, 7.756], [5.072, 10.687, 5.816]]}}, "structure_relaxed_by_dft": {"cubic_cell_side_angstrom": 10.745, "positions_angstrom": {"Ni": [[10.575, 1.071, 0.225], [5.08, 8.18, 7.039], [2.677, 5.9, 3.797], [9.029, 4.15, 2.364], [4.532, 10.629, 3.119], [0.456, 0.785, 8.168], [2.034, 6.075, 1.368], [2.235, 4.396, 8.562], [5.75, 9.081, 2.028], [6.749, 10.21, 7.776], [6.355, 0.992, 9.934], [1.409, 2.774, 7.167], [3.099, 6.199, 9.992], [6.494, 6.603, 5.611], [8.167, 3.359, 7.086], [0.22, 3.396, 0.878], [9.793, 4.143, 4.806], [3.666, 7.692, 2.513], [3.76, 6.098, 7.744], [8.376, 10.7, 0.127], [8.114, 8.7, 1.447], [2.51, 3.957, 0.188], [4.407, 5.791, 5.518], [10.574, 4.751, 7.231], [2.995, 1.218, 7.888], [5.572, 1.719, 4.235], [10.384, 9.867, 9.593], [2.26, 3.668, 2.48], [3.588, 1.951, 5.704], [7.188, 7.64, 3.444], [0.95, 9.055, 7.741], [1.514, 2.289, 9.595], [5.355, 7.215, 9.343], [7.42, 7.396, 7.818], [9.342, 6.491, 3.887], [5.395, 5.96, 3.348], [8.915, 4.769, 0.101], [7.907, 7.151, 10.329], [2.369, 9.845, 1.691], [4.573, 4.398, 9.493], [9.806, 7.747, 6.35], [4.268, 2.349, 1.869], [8.58, 5.295, 8.636], [0.633, 10.47, 3.258], [2.742, 9.501, 4.172], [6.561, 5.289, 10.39], [7.54, 1.072, 5.972], [2.097, 1.554, 1.045], [4.364, 0.156, 0.653], [1.386, 3.038, 4.774], [4.16, 3.78, 7.143], [1.284, 6.624, 7.8], [7.584, 5.02, 4.024], [8.296, 9.172, 9.086], [0.634, 9.02, 5.247], [5.93, 3.164, 0.379], [9.473, 0.25, 4.662], [6.183, 3.601, 2.704], [10.557, 9.405, 1.199], [7.694, 6.0, 1.823], [3.058, 8.232, 8.537], [5.785, 7.02, 1.052], [7.253, 3.279, 9.236], [0.571, 6.385, 5.188], [9.1, 0.329, 2.29], [3.037, 9.834, 6.683]], "W": [[7.443, 8.91, 5.803], [9.557, 10.102, 6.989], [1.288, 0.579, 5.66], [7.103, 10.316, 3.746], [4.502, 10.205, 8.788], [6.487, 1.102, 1.778], [9.879, 7.417, 8.802], [6.322, 9.29, 10.454], [2.671, 7.577, 5.946], [8.584, 5.757, 6.216], [2.623, 1.278, 3.446], [0.525, 5.416, 10.025], [4.388, 5.048, 1.295], [8.539, 1.112, 8.659], [6.314, 3.71, 5.576], [10.028, 3.161, 9.098], [5.751, 1.906, 7.579], [9.987, 6.79, 1.25], [3.996, 2.124, 9.963], [2.158, 4.852, 6.119], [3.821, 8.421, 0.212], [1.125, 7.921, 2.918], [8.485, 2.389, 0.637], [8.141, 2.312, 3.813], [2.062, 10.549, 9.921], [9.47, 8.81, 3.512], [4.069, 3.797, 4.105], [4.982, 8.331, 4.486], [1.271, 7.978, 10.349], [10.685, 2.121, 3.031], [10.015, 2.124, 6.216], [0.432, 5.111, 2.982], [6.135, 5.222, 7.768], [5.133, 10.629, 5.839]]}}, "run_times": ["tight r²SCAN relaxation in our DFT code, 6 runs (100 atoms): 26 to 65 s each on 16 vCPUs (AMD EPYC).", "r²SCAN relaxations in our DFT code at a strain of each sign, 31 runs (100 atoms): 51 to 202 s each on 16 vCPUs (AMD EPYC, Intel Xeon)."]}